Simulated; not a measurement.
{"formula": "Zr21S8", "space_group": "I4/m", "property": "surface energy and work function", "of": {"face": "(1 0 0)", "termination": "Zr, with S at 0.38 Å beneath it as cut"}, "method": {"name": "r²SCAN on a slab", "program": "dft", "known_error": "In our r²SCAN tests, work functions were 0.2 eV too low on average and up to 0.7 (37 faces of 16 crystals), and five elements' mean surface energies within 21% of measurement; compounds' are untested."}, "notes": ["The surface stress is rough: in our test on one face of a metal, it went from 0.8 to 1.9 N/m with the mesh and the thickness.", "The cut breaks 28.2 Zr–Zr (3.11 to 3.63 Å) and 12.5 Zr–S (2.60 to 2.78 Å) bonds per nm², for the two new faces together.", "The slab is bare and stoichiometric. A learned potential (PET-OMat) chose its cut and starting positions, from which r²SCAN relaxed it. A reconstruction may have been missed, and no other thickness was tried."], "structure": {"cell": {"a": 17.984, "c": 3.55}, "sites": [["Zr", "2a", 0, 0, 0], ["Zr", "8h", 0.0329, 0.2735, 0], ["Zr", "8h", 0.0845, 0.5466, 0], ["Zr", "8h", 0.1909, 0.3961, 0], ["Zr", "8h", 0.1945, 0.8, 0], ["Zr", "8h", 0.3645, 0.4544, 0], ["S", "8h", 0.067, 0.1328, 0], ["S", "8h", 0.2053, 0.6458, 0]], "relaxed_in": "r²SCAN", "starting_structure": "a calculated one from the Materials Project", "slab": {"atoms": 58, "thickness_A": 18.0, "surface_cell": {"a": 3.55, "b": 17.98, "gamma": 90.0}}}, "values": {"surface_energy_J_per_m2": 1.71, "work_function_eV": 3.44, "tensile_surface_stress_averaged_over_directions_N_per_m": 0.6, "outer_atoms_move_out_from_slab_middle_A": {"Zr": 0.0}}, "ground_state": {"method": "r²SCAN", "program": "dft", "energy_above_hull_meV_per_atom": 12, "magnetic_order": "none"}, "run_times": {"this_property": ["The learned potential PET-OMat, first guess at the structure, which DFT may not use (29 atoms): 18 s on 4 vCPUs (Intel Xeon).", "The learned potential PET-OMat, screening and relaxations of candidate slabs, 6 runs: from 15 s (at most 112 atoms) to 2.9 min (at most 193 atoms, 3 faces) on 16 vCPUs (AMD EPYC), summing to 9.9 min.", "r²SCAN relaxation in a fixed cell, 4 runs (cell with vacuum): from 64 s (29 atoms, 33 k-points, 6 steps) to 6.3 min (174 atoms, 9 k-points, 8 steps) on 16 vCPUs (AMD EPYC), summing to 10 min.", "r²SCAN single point, 7 runs: from 73 s (29 atoms, 80 k-points, cell with vacuum) to 4.0 min (174 atoms, 16 k-points, cell with vacuum) on 16 vCPUs (AMD EPYC), summing to 15 min.", "Together these used 9.4 vCPU-hours.", "These runs were for 4 cuts of its faces together."]}}